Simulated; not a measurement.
{"formula": "BaSrCa2Pd", "space_group": "P4/mmm", "property": "relaxed structure and formation energy", "method": {"name": "r²SCAN", "program": "dft", "known_error": "On alloys and other crystals with few anions or none in our tests, it missed measured formation enthalpies by 0.05 eV per atom and volumes by 1.5% on average. Its competing phases and elements may have used any of our builds. Put on one zero, their energies agreed within 0.13 meV per atom in nine of ten, but about one magnetic run in fifty ended in another state."}, "notes": ["A learned potential took the relaxation's first steps, and DFT finished it. No distortion of lower symmetry was looked for, except any that an order of spins or orbitals brings, so the crystal may be unstable against one.", "The hull is built from a list of measured and predicted phases of these elements, in the same method. Most of those were relaxed by a learned potential and then loosely by DFT, which in a few left the potential's cell as it was.", "In our tests the cohesive energies of 22 transition metals missed by 0.4 eV per atom on average, and a compound carries its elements' errors in proportion.", "The states at the Fermi level are averaged over about 0.1 eV.", "Our list of phases has no other structure of this formula, so none was compared.", "r²SCAN can give a metal moments that are too large, or that the real one lacks, and can choose the wrong order."], "values": {"formation_energy_eV_per_atom": -0.293, "energy_above_hull_meV_per_atom": 42, "cohesive_energy_eV_per_atom": 2.71, "band_gap_eV": 0.0, "states_at_fermi_level_per_eV_per_atom": 0.69, "unenhanced_sommerfeld_coefficient_mJ_per_K2_per_mol_of_atoms": 1.63, "density_g_per_cm3": 3.29, "volume_Å3_per_atom": 41.57, "magnetic_order": "ferromagnetic", "kind_of_order_is_decided_in_this_method": true, "net_moment_μB_per_formula_unit": 0.55, "dimensions_of_bonding": 3, "is_polar": false, "nearest_neighbours_Å": {"Ca–Pd": 2.93, "Sr–Pd": 3.03, "Ba–Sr": 4.14}, "neighbours": {"Ba": "4 Sr at 4.14 Å and 8 Ca at 4.21 Å [cuboctahedron]", "Sr": "2 Pd at 3.03 Å (180° apart) and 4 Ba at 4.14 Å", "Ca": "2 Pd at 2.93 Å (180° apart), 4 Ca at 4.14 Å, 4 Ba at 4.21 Å and 4 Sr at 4.21 Å", "Pd": "4 Ca at 2.93 Å and 2 Sr at 3.03 Å"}, "lowest_mixture_of_other_formulas": [{"formula": "Ca7Pd3", "space_group": "Pnma", "share_of_atoms": 0.571, "formation_energy_eV_per_atom": -0.503, "structure_is_by_analogy": true}, {"formula": "Ba13Sr2", "space_group": "P-1", "share_of_atoms": 0.23, "formation_energy_eV_per_atom": -0.022, "structure_is_from": "Alexandria"}, {"formula": "Sr6Pd", "space_group": "Pnma", "share_of_atoms": 0.197, "formation_energy_eV_per_atom": -0.217, "structure_is_from": "Alexandria"}, {"formula": "Ba2SrPd", "space_group": "Immm", "share_of_atoms": 0.002, "formation_energy_eV_per_atom": -0.367, "structure_is_from": "Alexandria"}], "energy_above_that_mixture_meV_per_atom": 42}, "structure": {"cell": {"a": 5.86, "c": 6.052}, "sites": [["Ba", "1a", 0, 0, 0], ["Sr", "1c", 0.5, 0.5, 0], ["Ca", "2e", 0, 0.5, 0.5], ["Pd", "1d", 0.5, 0.5, 0.5]], "relaxed_in": "r²SCAN", "before_relaxation": {"source": "a calculated one from the Alexandria database", "space_group": "P4/mmm", "cell": {"a": 5.852, "c": 6.058}, "sites": [["Ba", "1a", 0, 0, 0], ["Sr", "1c", 0.5, 0.5, 0], ["Ca", "2e", 0, 0.5, 0.5], ["Pd", "1d", 0.5, 0.5, 0.5]]}}, "notes_on_the_results": {"notes": ["The formation energy is relative to bcc Ba, fcc Sr (ferromagnetic in r²SCAN, unlike the real metal; the moments lower that metal by about 8 meV per Sr atom), fcc Ca and fcc Pd (ferromagnetic in r²SCAN, unlike the real metal; the moments lower that metal by about 10 meV per Pd atom)."]}, "run_times": {"relaxation_and_ground_state": ["The learned potential PET-MAD, first guess at the structure, which DFT may not use (5 atoms): 11 s on 4 vCPUs (Intel Xeon).", "r²SCAN single point, 12 runs: from 4 s (5 atoms, 192 k-points, light settings) to 59 s (10 atoms, 96 k-points, spin-polarised, light settings) on 4 vCPUs (AMD EPYC), summing to 4.5 min.", "r²SCAN relaxation (5 atoms, 200 k-points, 5 steps): 15 s on 4 vCPUs (AMD EPYC).", "r²SCAN relaxation, 2 runs (5 atoms, 432 k-points): 9 s (4 steps) and 16 s (spin-polarised, 5 steps) on 16 vCPUs (AMD EPYC).", "r²SCAN relaxation (5 atoms, 432 k-points, spin-polarised, 5 steps): 3.2 min on 16 vCPUs (AMD EPYC).", "r²SCAN single point (5 atoms, 432 k-points, spin-polarised): 95 s on 16 vCPUs (AMD EPYC).", "r²SCAN single point with band energies (5 atoms, 432 k-points, bands at 123 k-points, spin-polarised): 19 s on 16 vCPUs (AMD EPYC).", "Together these used 1.8 vCPU-hours."]}}